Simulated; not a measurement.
{"formula": "Ba4La2Ti3Nb2O18", "space_group": "R-3m", "property": "Bader charges", "method": {"name": "r²SCAN, with Bader's analysis of the density", "program": "our DFT code", "known_error": "In our tests on over 100 crystals, our DFT code's and VASP's mean charges of an element differed by 0.01 e in the median, and by about 0.3 e at most, in perchlorates, where our DFT code's match a calculation with all the electrons."}, "notes": ["Sites are numbered by element in the order of the structure's list, and are given only where an element's atoms differ by 0.05 e or more.", "A Bader charge is not an oxidation state: in a salt it's usually smaller, and in an alloy it also counts how the atoms share the space.", "Our own script averages the atoms' charges, and gives any maximum of the density on a bond between two like atoms of a non-metal or metalloid to those atoms.", "The remaining notes are on the crystal's structure and ground state.", "The gap in r²SCAN is typically 20 to 30% too narrow, by our tests."], "structure": {"cell": {"a": 5.668, "c": 41.591}, "sites": [["Ba", "6c", 0, 0, 0.1879], ["Ba", "6c", 0, 0, 0.3603], ["La", "6c", 0, 0, 0.0852], ["Ti", "3a", 0, 0, 0], ["Ti", "6c", 0, 0, 0.2778], ["Nb", "6c", 0, 0, 0.4468], ["O", "18h", 0.1627, 0.8373, 0.1333], ["O", "18h", 0.163, 0.837, 0.9717], ["O", "18h", 0.1645, 0.8355, 0.2523]], "relaxed_in": "r²SCAN", "starting_structure": "a calculated one from the Materials Project"}, "values": {"mean_charges_e": {"Ba": 1.59, "La": 2.21, "Ti": 2.33, "Nb": 2.79, "O": -1.3}, "charges_of_unlike_sites_e": {"O1": -1.25, "O2": -1.32, "O3": -1.33}, "mean_basin_volumes_Å3": {"Ba": 20.9, "La": 18.2, "Ti": 6.8, "Nb": 8.9, "O": 12.6}}, "ground_state": {"method": "r²SCAN", "program": "our DFT code", "energy_above_hull_meV_per_atom": 22, "magnetic_order": "none"}, "run_times": {"this_property": ["Our DFT code, r²SCAN single point with Bader charges (29 atoms, 121 k-points): 13 s on 16 vCPUs (AMD EPYC)."]}}